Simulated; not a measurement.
{"series": "Ions by the loss of vinyl from AsHₙ(vinyl), in the gas", "what_changes": "the number of H ligands, n", "about": "These values are gathered from the members' own records, and the series may have further members that aren't given here. A pair of members is compared in the methods that have both. The methods disagree on it if two put it in opposite orders, each by more than any stated margin, and it's otherwise too close to tell if one is within that margin. Signs are counted likewise. A percentage is null where the mean size is within the margin. Agreement between methods doesn't show that they're right.", "quantities": [{"quantity": "the threshold at 0 K of dissociative attachment, with the electron on what is lost, in eV", "methods_and_checks": ["A threshold is the least energy that an electron has to bring for the parts at rest, with no barrier or resonance calculated, and a negative one means that the step gives out energy. Single points in PySCF, in a triple-zeta basis with diffuse functions (quadruple zeta for CCSD(T)), on ωB97X-D3(BJ) structures, with a shared spin–orbit shift and, unless the value is vertical, zero-point energy. A member may never have been made. Each ion has the lowest form that any start reached. Other isomers weren't searched for, and may lie lower. Thresholds of attachment aren't checked against measurements."], "members": [{"member": "e⁻ + As(vinyl) → As + C2H3⁻", "ωB97M-V": 2.18, "PBE0-D3(BJ)": 2.39, "r²SCAN-D4": 2.4, "B2GP-PLYP-D3(BJ)": 2.23, "CCSD(T)": 2.06}, {"member": "e⁻ + AsH(vinyl) → AsH + C2H3⁻", "ωB97M-V": 2.32, "PBE0-D3(BJ)": 2.51, "r²SCAN-D4": 2.47, "B2GP-PLYP-D3(BJ)": 2.38, "CCSD(T)": 2.27}, {"member": "e⁻ + AsH2(vinyl) → AsH2 + C2H3⁻", "ωB97M-V": 2.32, "PBE0-D3(BJ)": 2.47, "r²SCAN-D4": 2.35, "B2GP-PLYP-D3(BJ)": 2.42, "CCSD(T)": 2.34}], "agreement": {"margin": 0.05, "all methods": {"on_each_member's_sign": {"agree": 3, "disagree": 0}, "on_each_pair's_order": {"agree": 1, "disagree": 1, "too_close_to_tell": 1}}, "PBE0-D3(BJ) against ωB97M-V": {"on_each_member's_sign": {"agree": 3, "disagree": 0}, "on_each_pair's_order": {"agree": 2, "disagree": 0, "too_close_to_tell": 1}, "mean_difference": 0.183, "mean_absolute_difference_as_percent_of_the_mean_size": 8.1, "mean_absolute_difference_in_changes_between_members_as_percent_of_their_mean_size": 42.9}, "r²SCAN-D4 against ωB97M-V": {"on_each_member's_sign": {"agree": 3, "disagree": 0}, "on_each_pair's_order": {"agree": 1, "disagree": 0, "too_close_to_tell": 2}, "mean_difference": 0.133, "mean_absolute_difference_as_percent_of_the_mean_size": 5.9, "mean_absolute_difference_in_changes_between_members_as_percent_of_their_mean_size": 135.7}, "B2GP-PLYP-D3(BJ) against ωB97M-V": {"on_each_member's_sign": {"agree": 3, "disagree": 0}, "on_each_pair's_order": {"agree": 2, "disagree": 0, "too_close_to_tell": 1}, "mean_difference": 0.07, "mean_absolute_difference_as_percent_of_the_mean_size": 3.1, "mean_absolute_difference_in_changes_between_members_as_percent_of_their_mean_size": 35.7}, "CCSD(T) against ωB97M-V": {"on_each_member's_sign": {"agree": 3, "disagree": 0}, "on_each_pair's_order": {"agree": 2, "disagree": 0, "too_close_to_tell": 1}, "mean_difference": -0.05, "mean_absolute_difference_as_percent_of_the_mean_size": 2.8, "mean_absolute_difference_in_changes_between_members_as_percent_of_their_mean_size": 100.0}}}, {"quantity": "the threshold at 0 K of dissociative ionisation, in eV", "methods_and_checks": ["A threshold is the least energy that an electron has to bring for the parts at rest, with no barrier or resonance calculated, and a negative one means that the step gives out energy. Single points in PySCF, in a triple-zeta basis with diffuse functions (quadruple zeta for CCSD(T)), on ωB97X-D3(BJ) structures, with a shared spin–orbit shift and, unless the value is vertical, zero-point energy. A member may never have been made. Each ion has the lowest form that any start reached. Other isomers weren't searched for, and may lie lower. The check that follows covers only the members that are marked as within it. On 16 measured thresholds of dissociative ionisation (of halomethanes, three hydrides and three carbonyls), ωB97M-V is off by a mean of 0.25 eV (2.1%), which passes the limit of 3% that was set beforehand, as do its trends."], "members": [{"member": "e⁻ + As(vinyl) → As⁺ + C2H3 + 2 e⁻", "note": "One determinant may give only part of the spin–orbit lowering of the free As⁺, so thresholds that produce it may be too high.", "ωB97M-V": 12.49, "PBE0-D3(BJ)": 12.74, "r²SCAN-D4": 12.83, "B2GP-PLYP-D3(BJ)": 12.51, "CCSD(T)": 12.53}, {"member": "e⁻ + AsH(vinyl) → AsH⁺ + C2H3 + 2 e⁻", "ωB97M-V": 12.45, "PBE0-D3(BJ)": 12.66, "r²SCAN-D4": 12.72, "B2GP-PLYP-D3(BJ)": 12.47, "CCSD(T)": 12.49}, {"member": "e⁻ + AsH2(vinyl) → AsH2⁺ + C2H3 + 2 e⁻", "ωB97M-V": 12.33, "PBE0-D3(BJ)": 12.48, "r²SCAN-D4": 12.48, "B2GP-PLYP-D3(BJ)": 12.37, "CCSD(T)": 12.35}], "agreement": {"margin": 0.05, "all methods": {"on_each_member's_sign": {"agree": 3, "disagree": 0}, "on_each_pair's_order": {"agree": 2, "disagree": 0, "too_close_to_tell": 1}}, "PBE0-D3(BJ) against ωB97M-V": {"on_each_member's_sign": {"agree": 3, "disagree": 0}, "on_each_pair's_order": {"agree": 2, "disagree": 0, "too_close_to_tell": 1}, "mean_difference": 0.203, "mean_absolute_difference_as_percent_of_the_mean_size": 1.6, "mean_absolute_difference_in_changes_between_members_as_percent_of_their_mean_size": 62.5}, "r²SCAN-D4 against ωB97M-V": {"on_each_member's_sign": {"agree": 3, "disagree": 0}, "on_each_pair's_order": {"agree": 2, "disagree": 0, "too_close_to_tell": 1}, "mean_difference": 0.253, "mean_absolute_difference_as_percent_of_the_mean_size": 2.0, "mean_absolute_difference_in_changes_between_members_as_percent_of_their_mean_size": 118.7}, "B2GP-PLYP-D3(BJ) against ωB97M-V": {"on_each_member's_sign": {"agree": 3, "disagree": 0}, "on_each_pair's_order": {"agree": 2, "disagree": 0, "too_close_to_tell": 1}, "mean_difference": 0.0267, "mean_absolute_difference_as_percent_of_the_mean_size": 0.2, "mean_absolute_difference_in_changes_between_members_as_percent_of_their_mean_size": 12.5}, "CCSD(T) against ωB97M-V": {"on_each_member's_sign": {"agree": 3, "disagree": 0}, "on_each_pair's_order": {"agree": 2, "disagree": 0, "too_close_to_tell": 1}, "mean_difference": 0.0333, "mean_absolute_difference_as_percent_of_the_mean_size": 0.3, "mean_absolute_difference_in_changes_between_members_as_percent_of_their_mean_size": 12.5}}}, {"quantity": "the threshold at 0 K of dissociative attachment, with the electron on what remains, in eV", "methods_and_checks": ["A threshold is the least energy that an electron has to bring for the parts at rest, with no barrier or resonance calculated, and a negative one means that the step gives out energy. Single points in PySCF, in a triple-zeta basis with diffuse functions (quadruple zeta for CCSD(T)), on ωB97X-D3(BJ) structures, with a shared spin–orbit shift and, unless the value is vertical, zero-point energy. A member may never have been made. Each ion has the lowest form that any start reached. Other isomers weren't searched for, and may lie lower. Thresholds of attachment aren't checked against measurements."], "members": [{"member": "e⁻ + As(vinyl) → As⁻ + C2H3", "ωB97M-V": 2.08, "PBE0-D3(BJ)": 2.13, "r²SCAN-D4": 2.01, "B2GP-PLYP-D3(BJ)": 2.12, "CCSD(T)": 2.02}, {"member": "e⁻ + AsH(vinyl) → AsH⁻ + C2H3", "ωB97M-V": 1.97, "PBE0-D3(BJ)": 2.0, "r²SCAN-D4": 1.88, "B2GP-PLYP-D3(BJ)": 2.01, "CCSD(T)": 1.91}, {"member": "e⁻ + AsH2(vinyl) → AsH2⁻ + C2H3", "ωB97M-V": 1.84, "PBE0-D3(BJ)": 1.82, "r²SCAN-D4": 1.65, "B2GP-PLYP-D3(BJ)": 1.9, "CCSD(T)": 1.78}], "agreement": {"margin": 0.05, "all methods": {"on_each_member's_sign": {"agree": 3, "disagree": 0}, "on_each_pair's_order": {"agree": 3, "disagree": 0}}, "PBE0-D3(BJ) against ωB97M-V": {"on_each_member's_sign": {"agree": 3, "disagree": 0}, "on_each_pair's_order": {"agree": 3, "disagree": 0}, "mean_difference": 0.02, "mean_absolute_difference_as_percent_of_the_mean_size": 1.7, "mean_absolute_difference_in_changes_between_members_as_percent_of_their_mean_size": 29.2}, "r²SCAN-D4 against ωB97M-V": {"on_each_member's_sign": {"agree": 3, "disagree": 0}, "on_each_pair's_order": {"agree": 3, "disagree": 0}, "mean_difference": -0.117, "mean_absolute_difference_as_percent_of_the_mean_size": 5.9, "mean_absolute_difference_in_changes_between_members_as_percent_of_their_mean_size": 50.0}, "B2GP-PLYP-D3(BJ) against ωB97M-V": {"on_each_member's_sign": {"agree": 3, "disagree": 0}, "on_each_pair's_order": {"agree": 3, "disagree": 0}, "mean_difference": 0.0467, "mean_absolute_difference_as_percent_of_the_mean_size": 2.4, "mean_absolute_difference_in_changes_between_members_as_percent_of_their_mean_size": 8.3}, "CCSD(T) against ωB97M-V": {"on_each_member's_sign": {"agree": 3, "disagree": 0}, "on_each_pair's_order": {"agree": 3, "disagree": 0}, "mean_difference": -0.06, "mean_absolute_difference_as_percent_of_the_mean_size": 3.1, "mean_absolute_difference_in_changes_between_members_as_percent_of_their_mean_size": 0.0}}}]}